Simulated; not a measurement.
{"formula": "Na2AgCuF8", "space_group": "P-1", "property": "effective masses", "method": {"name": "r²SCAN without spin–orbit coupling or phonons, as the bare bands' conductivity masses, averaged over each edge's carriers at 300 K", "program": "The DFT code and BoltzTraP2 26.3.1"}, "notes": ["A carrier's mass is the harmonic mean over directions.", "The distance to the next band is the least at one k-point, among the states within 0.1 eV of the edge.", "Coordinates of k are in the reciprocal axes of the conventional cell.", "The remaining notes are on the crystal's structure and ground state.", "In our tests on oxides and fluorides of Cu or Ag that is beyond divalent, the gap in r²SCAN was typically 45 to 65% narrower than HSE06's, which may itself be too wide."], "caution": "Some of these results are doubtful; see the notes after them.", "values": {"electron_mass_mₑ": 3.7, "electron_masses_by_direction_mₑ": {"at 3° from [1−10]": 1.6, "at 3° from [11−1]": 5.7, "at 2° from [111]": "over 50"}, "electron_density_of_states_mass_mₑ": 7.4, "effective_density_of_conduction_states_at_300_K_per_cm3": 5e+20, "conduction_bottom_at": "near k = (0.33, 0.33, −0.39)", "distance_to_the_next_conduction_band_eV": 0.17, "hole_mass_mₑ": 3.5, "hole_masses_by_direction_mₑ": {"at 2° from c": 1.3, "at 7° from [1−10]": 21, "at 12° from [110]": 39}, "hole_density_of_states_mass_mₑ": 9.9, "effective_density_of_valence_states_at_300_K_per_cm3": 7.9e+20, "valence_top_at": "zone-boundary point k = (0, 0.5, 0)", "distance_to_the_next_valence_band_eV": 0.17}, "structure": {"cell": {"a": 4.802, "b": 4.868, "c": 7.153, "alpha": 83.43, "beta": 84.18, "gamma": 84.32}, "sites": [["Na", "2i", 0.4988, 0.4978, 0.259], ["Ag", "1a", 0, 0, 0], ["Cu", "1b", 0, 0, 0.5], ["F", "2i", 0.1658, 0.1939, 0.3052], ["F", "2i", 0.1685, 0.194, 0.7733], ["F", "2i", 0.2854, 0.7436, 0.4954], ["F", "2i", 0.3095, 0.7185, 0.9963]], "relaxed_in": "r²SCAN", "starting_structure": "a calculated one from the Alexandria database"}, "ground_state": {"method": "r²SCAN", "program": "dft", "energy_above_hull_meV_per_atom": 37, "magnetic_order": "none"}, "notes_on_the_results": {"notes": ["The gap of these bands, 1.52 eV, is well under HSE06's with spin–orbit coupling, 3.49, but HSE06 can overstate the gaps of such compounds, so either may be the nearer."], "on_the_method": {"known_error": "We have no test on bands as narrow as its electrons' and holes', whose masses depend strongly on the functional, and whose real carriers often hop as small polarons."}}, "run_times": {"this_property": ["r²SCAN single point with band energies, 5 runs (12 atoms, 64 k-points): from 5 s (bands at 182 k-points) to 19 s (bands at 320 k-points) on 16 vCPUs, summing to 50 s.", "r²SCAN single point with band energies (12 atoms, 64 k-points, bands at 1 k-point): 7 s on 4 vCPUs (Intel Xeon).", "BoltzTraP2, band interpolation and Boltzmann transport (12 atoms, 5 bands, 651 irreducible k-points): 15 s on 4 vCPUs (AMD EPYC).", "Together these used 15 vCPU-minutes."]}}